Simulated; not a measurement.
{"formula": "NaLi3Th2Se6", "space_group": "C2/m", "property": "relaxed structure and formation energy", "method": {"name": "r²SCAN", "program": "our DFT code", "known_error": "On compounds other than oxides and halides in our tests, it missed measured formation enthalpies by 0.06 eV per atom and volumes by 1.6% on average. Its competing phases and elements may have used any of our builds. Put on one zero, their energies agreed within 0.13 meV per atom in nine of ten, but about one magnetic run in fifty ended in another state."}, "notes": ["A learned potential took the relaxation's first steps, and DFT finished it. No distortion of lower symmetry was looked for, except any that an order of spins or orbitals brings, so the crystal may be unstable against one.", "The values with spin–orbit coupling rest on a further run, with no atom moved. All the others leave it out. In our tests on ThN and ThTe, the coupling raised the formation energy by 0.01 eV per atom in our DFT code, but by 0.06 and 0.03 in VASP.", "The hull is built from a list of measured and predicted phases of these elements, in the same method. Most of those were relaxed by a learned potential and then loosely by DFT, which in a few left the potential's cell as it was.", "In our tests the cohesive energies of Th to Cm missed by up to 1 eV per atom.", "A label such as Li1 counts that element's sites, in the structure's order.", "The formation energy is relative to bcc Na, bcc Li, fcc Th and trigonal Se.", "Our list of phases has no other structure of this formula, so none was compared.", "Thorium has no stable isotope, so this crystal is radioactive.", "The gap in r²SCAN is typically 20 to 30% too narrow, by our tests."], "values": {"formation_energy_eV_per_atom": -1.699, "energy_above_hull_meV_per_atom": 43, "cohesive_energy_eV_per_atom": 4.44, "band_gap_eV": 1.83, "gap_is_direct": false, "least_direct_gap_eV": 2.01, "density_g_per_cm3": 5.46, "volume_Å3_per_atom": 24.88, "magnetic_order": "none", "formation_energy_with_spin_orbit_eV_per_atom": -1.699, "band_gap_with_spin_orbit_eV": 1.82, "least_direct_gap_with_spin_orbit_eV": 1.99, "dimensions_of_bonding": 3, "is_polar": false, "nearest_neighbours_Å": {"Li–Se": 2.66, "Th–Se": 2.75, "Na–Se": 3.0}, "neighbours": {"Na": "6 Se (2 at 3.00 and 4 at 3.02 Å) [NaSe₆ octahedron]", "Li1": "6 Se at 2.88 Å [LiSe₆ octahedron, angles 85 to 95°]", "Li2": "6 Se at 2.66 to 3.03 Å [LiSe₆ octahedron, uneven bonds, angles 84 to 99°]", "Th": "6 Se at 2.75 to 3.03 Å [ThSe₆ octahedron, uneven bonds, angles 83 to 98°]", "Se1": "3 Li (1 at 2.88 and 2 at 3.03 Å) and 3 Th (2 at 2.97 and 1 at 3.03 Å)", "Se2": "3 Li (1 at 2.84 and 2 at 2.95 Å), 2 Th at 2.90 Å and 1 Na at 3.00 Å", "Se3": "3 Li (1 at 2.66 and 2 at 2.88 Å), 1 Th at 2.75 Å and 2 Na at 3.02 Å"}, "shortest_distances_of_other_pairs_Å": {"Na–Li": 3.95, "Li–Th": 3.97, "Na–Th": 3.99}, "lowest_mixture_of_other_formulas": [{"formula": "Li2Se", "space_group": "Fm-3m", "share_of_atoms": 0.375, "formation_energy_eV_per_atom": -1.429, "structure_is_from": "the Materials Project"}, {"formula": "ThSe2", "space_group": "P4/n", "share_of_atoms": 0.375, "formation_energy_eV_per_atom": -2.032, "structure_is_by_analogy": true}, {"formula": "Na2ThSe3", "space_group": "C2/m", "share_of_atoms": 0.25, "formation_energy_eV_per_atom": -1.78, "structure_is_from": "Alexandria"}], "energy_above_that_mixture_meV_per_atom": 43}, "structure": {"cell": {"a": 17.502, "b": 4.238, "c": 8.222, "beta": 101.76}, "sites": [["Na", "2a", 0, 0, 0], ["Li", "2c", 0, 0, 0.5], ["Li", "4i", 0.3407, 0, 0.1647], ["Th", "4i", 0.3442, 0, 0.6808], ["Se", "4i", 0.1681, 0, 0.5757], ["Se", "4i", 0.1748, 0, 0.0893], ["Se", "4i", 0.4954, 0, 0.2603]], "relaxed_in": "r²SCAN", "before_relaxation": {"source": "a calculated one from the Alexandria database", "space_group": "C2/m", "cell": {"a": 17.541, "b": 4.245, "c": 8.218, "beta": 101.61}, "sites": [["Na", "2a", 0, 0, 0], ["Li", "2c", 0, 0, 0.5], ["Li", "4i", 0.3398, 0, 0.1666], ["Th", "4i", 0.3442, 0, 0.6803], ["Se", "4i", 0.1684, 0, 0.5766], ["Se", "4i", 0.1753, 0, 0.0894], ["Se", "4i", 0.4952, 0, 0.2625]]}}, "notes_on_the_results": {"notes": ["Through its 6 Se, Na shares edges with 2 Na, 6 Li and 4 Th, and corners with 6 Li. Through its 6 Se, Li1 shares edges with 2 Na, 6 Li and 4 Th, and corners with 4 Na and 2 Th. Through its 6 Se, Li2 shares edges with 2 Na, 6 Li and 4 Th, and corners with 1 Na and 5 Th. Through its 6 Se, Th shares edges with 2 Na, 6 Li and 4 Th, and corners with 6 Li.", "The ThSe₂ in the mixture lies 10 meV per atom below a measured form, which is in space group Pnma (COD 9009201).", "No moments survive from a start with parallel spins.", "The band gap is indirect, from the zone-boundary point k = (0.5, 0.5, 0) to the zone-boundary point k = (1, 0, 0). The least direct gap lies at the zone-boundary point k = (1, 0, 0). Here k is in the reciprocal axes of the conventional cell."]}, "run_times": {"relaxation_and_ground_state": ["The learned potential PET-MAD, first guess at the structure, which DFT may not use (12 atoms): 9 s on 4 vCPUs (Intel Xeon).", "Our DFT code, r²SCAN single point, 2 runs (12 atoms): 12 s (25 k-points) and 17 s (36 k-points, spin-polarised) on 4 vCPUs (Intel Xeon).", "Our DFT code, r²SCAN single point (12 atoms, 162 k-points): 16 s on 16 vCPUs (Intel Xeon).", "Our DFT code, r²SCAN relaxation (12 atoms, 36 k-points, 6 steps): 35 s on 4 vCPUs (Intel Xeon).", "Our DFT code, r²SCAN single point with band energies (12 atoms, 36 k-points, bands at 87 k-points): 17 s on 16 vCPUs (Intel Xeon).", "Our DFT code, r²SCAN single point with band energies (12 atoms, 36 k-points, bands at 27 k-points): 21 s on 4 vCPUs (Intel Xeon).", "Our DFT code, r²SCAN+SOC single point with band energies (12 atoms, 25 k-points, bands at 11 k-points): 17 s on 16 vCPUs (Intel Xeon).", "Together these used 20 vCPU-minutes."]}}